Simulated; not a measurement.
{"material": "monolayer SnO on 1T-TaSe₂", "family": "contacts to monolayer semiconductors", "design": {"channel": "SnO", "contact": "1T-TaSe2", "face": null}, "system": "monolayer SnO on 1T-TaSe₂", "channel": "SnO", "contact": "1T-TaSe₂", "contact_structure": "1T", "contact_face": "(0001)", "method": "One unstrained sheet on a slab of the contact, relaxed in r²SCAN+rVV10 by our DFT code, with 0.1 eV of Gaussian smearing, from a structure that the learned potential PET-MAD had chosen and relaxed. The Fermi level and the electrostatic potential are from r²SCAN+rVV10 single points in our DFT code. The work of separation is from r²SCAN+rVV10 single points on the whole and its two parts, in our DFT code. The free sheet's HSE06 band edges, from our DFT code, with corrections for spin–orbit coupling and the k-mesh from r²SCAN+rVV10 in VASP 6.6.1 (our patched build), are placed by the electrostatic potential at the sheet's innermost atoms. The values are the cells' weighted mean. The contact's top face has distorted and its underside hasn't, so the change in the vacuum level is counted from that top face, with the sheet removed and the contact's atoms left in place. That face's work function is from a single point on each bare slab, in r²SCAN+rVV10 in our DFT code, and wasn't checked against experiment.", "check_against_measurements": {"summary": "Against published spectra of 18 monolayers on clean conductors (such as those of Bruix et al.), hole barriers were 0.20 eV off (root mean square, and 0.64 at worst), and the change from one channel to another 0.13 eV off, while three monolayer transistors' electron barriers (Xing et al. and Liu et al.) were 0.16 to 0.63 eV under the calculated ones. The change from one contact to another is much less sure: in those spectra it was 0.23 eV off, no better than predicting no change (0.20), and in devices, mostly of thicker flakes that were calculated as one sheet, it was 0.34 eV off against 0.42, a gain that rests on one laboratory's series, with only 5 of 14 large calculated changes measured at half their size or more. One more measured contact gave no result, as its relaxation didn't settle. A later comparison, with one spectrum each of MoSSe, WSSe, PtTe₂, phosphorene, arsenene and PbI₂ (such as that of Sakano et al.), was worse: their hole barriers were 0.38 eV off (0.73 for phosphorene), and a change of channel 0.41 eV, against 0.73 for predicting none. Beyond those, only the dichalcogenides of Mo and W, PtSe₂, InSe and GaSe were compared. The other properties, the metallic compounds and most of the other contacts weren't.", "properties": {"electron barrier": {"bar": "missed, with an error of 0.23 eV in a change of contact in spectra, against 0.20 for predicting no change, though it met the bar in devices and, over all the spectra, for a change of channel", "least_change_taken_as_resolved": "0.45 eV"}, "hole barrier": {"bar": "missed, with an error of 0.23 eV in a change of contact in spectra, against 0.20 for predicting no change, though it met the bar in devices and, over all the spectra, for a change of channel", "least_change_taken_as_resolved": "0.45 eV"}}, "failed": {"a barrier's change between two contacts, against spectra": "an error in a change of 0.23 eV, against a bar of 0.40 and 0.20 for predicting no change, though it beat that against devices"}}, "limits": "This is an ideal, clean and static contact to an undoped sheet, unlike a metal that is evaporated straight onto one. The free sheet's edges are moved rigidly, which leaves out the contact's screening of the gap and the mixing of their states. Barriers read from transistors can be far lower. Only pure Fe, Co and Ni have spin, and no charge density wave is looked for, though a contact's free top layer can relax into one. The sheet can shift one thin slab's work function by up to about 0.3 eV.", "definitions": "The electron barrier is the sheet's conduction edge less the Fermi level, and the hole barrier the Fermi level less its valence edge. The spacing is between the two facing planes of atoms. The work of separation parts the two without letting either relax.", "free_sheet": {"structure": "litharge type", "lattice_A": [3.755, 3.755], "ionisation_energy_eV": 6.131, "electron_affinity_eV": 2.143}, "values": {"electron_barrier_eV": 2.628, "hole_barrier_eV": 1.361, "work_function_of_slab_underside_eV": 4.82, "work_function_of_bare_top_face_eV": 5.106, "vacuum_level_change_on_adding_sheet_eV": -0.307, "rigid_work_of_separation_J_per_m2": 0.247, "spacing_between_outer_planes_A": 3.499}, "cells": [{"contact_thickness": "2 layers", "contact_strains": [0.0218, -0.0168], "area_A2": 211.49, "weight": 1, "values": {"electron_barrier_eV": 2.628, "hole_barrier_eV": 1.361, "work_function_of_slab_underside_eV": 4.82, "work_function_of_bare_top_face_eV": 5.106, "vacuum_level_change_on_adding_sheet_eV": -0.307, "rigid_work_of_separation_J_per_m2": 0.247, "spacing_between_outer_planes_A": 3.499}, "largest_force_eV_per_A": 0.035, "structure_from_learned_potential": {"cell_A": [[3.755, 11.265, 0.0], [-18.774, 0.0, 0.0], [0.0, 0.0, 29.689]], "symbols": ["Sn", "Sn", "O", "O", "Sn", "Sn", "O", "O", "Sn", "Sn", "O", "O", "Sn", "Sn", "O", "O", "Sn", "Sn", "O", "O", "Sn", "Sn", "O", "O", "Sn", "Sn", "O", "O", "Sn", "Sn", "O", "O", "Sn", "Sn", "O", "O", "Sn", "Sn", "O", "O", "Sn", "Sn", "O", "O", "Sn", "Sn", "O", "O", "Sn", "Sn", "O", "O", "Sn", "Sn", "O", "O", "Sn", "Sn", "O", "O", "Se", "Se", "Se", "Se", "Se", "Se", "Se", "Se", "Se", "Se", "Se", "Se", "Se", "Se", "Se", "Se", "Se", "Se", "Se", "Se", "Ta", "Ta", "Ta", "Ta", "Ta", "Ta", "Ta", "Ta", "Ta", "Ta", "Ta", "Ta", "Ta", "Ta", "Ta", "Ta", "Ta", "Ta", "Ta", "Ta", "Se", "Se", "Se", "Se", "Se", "Se", "Se", "Se", "Se", "Se", "Se", "Se", "Se", "Se", "Se", "Se", "Se", "Se", "Se", "Se", "Se", "Se", "Se", "Se", "Se", "Se", "Se", "Se", "Se", "Se", "Se", "Se", "Se", "Se", "Se", "Se", "Se", "Se", "Se", "Se", "Ta", "Ta", "Ta", "Ta", "Ta", "Ta", "Ta", "Ta", "Ta", "Ta", "Ta", "Ta", "Ta", "Ta", "Ta", "Ta", "Ta", "Ta", "Ta", "Ta", "Se", "Se", "Se", "Se", "Se", "Se", "Se", "Se", "Se", "Se", "Se", "Se", "Se", "Se", "Se", "Se", "Se", "Se", "Se", "Se"], "positions_A": [[-12.781, 9.76, 22.664], [-10.95, 11.656, 20.268], [-12.779, 11.632, 21.509], [-10.916, 9.755, 21.44], [-12.793, 13.519, 22.676], [-11.012, 15.469, 20.308], [-12.839, 15.436, 21.567], [-10.956, 13.552, 21.435], [-12.863, 17.344, 22.689], [-11.005, 19.228, 20.323], [-12.886, 19.237, 21.524], [-11.009, 17.36, 21.504], [-9.016, 9.741, 22.542], [-7.224, 11.7, 20.19], [-9.06, 11.661, 21.434], [-7.176, 9.769, 21.3], [-9.072, 13.563, 22.586], [-7.273, 15.489, 20.203], [-9.132, 15.478, 21.447], [-7.252, 13.606, 21.354], [-9.086, 17.336, 22.627], [-7.222, 19.185, 20.222], [-9.091, 19.195, 21.434], [-7.228, 17.333, 21.431], [-5.343, 9.788, 22.52], [-3.484, 11.711, 20.203], [-5.372, 11.714, 21.392], [-3.481, 9.825, 21.349], [-5.367, 13.604, 22.533], [-3.442, 15.414, 20.159], [-5.361, 15.459, 21.308], [-3.484, 13.591, 21.398], [-5.301, 17.294, 22.526], [-3.407, 19.135, 20.15], [-5.285, 19.142, 21.326], [-3.412, 17.264, 21.359], [-1.638, 9.848, 22.597], [0.317, 11.66, 20.265], [-1.619, 11.713, 21.38], [0.263, 9.842, 21.498], [-1.589, 13.571, 22.561], [0.388, 15.373, 20.224], [-1.534, 15.396, 21.324], [0.334, 13.521, 21.457], [-1.544, 17.264, 22.525], [0.346, 19.17, 20.21], [-1.536, 19.146, 21.367], [0.356, 17.266, 21.376], [2.155, 9.832, 22.686], [4.109, 11.641, 20.329], [2.201, 11.659, 21.449], [4.069, 9.801, 21.573], [2.2, 13.517, 22.646], [4.107, 15.408, 20.328], [2.234, 15.386, 21.486], [4.114, 13.509, 21.503], [2.171, 17.299, 22.623], [4.047, 19.209, 20.307], [2.16, 19.208, 21.478], [4.054, 17.321, 21.471], [1.083, 8.859, 16.682], [1.884, 5.494, 16.906], [-2.29, 10.087, 16.944], [-1.433, 6.695, 16.723], [-0.702, 3.279, 16.868], [-0.143, -0.032, 16.659], [-4.919, 7.826, 16.732], [-4.132, 4.467, 16.521], [-3.438, 1.126, 16.611], [-8.269, 8.962, 16.603], [-7.555, 5.523, 16.555], [-6.754, 2.109, 16.818], [-11.696, 10.113, 16.622], [-10.884, 6.719, 16.635], [-10.094, 3.201, 16.69], [-9.348, -0.123, 16.79], [-14.245, 7.778, 16.546], [-13.558, 4.364, 16.767], [-12.791, 1.069, 16.739], [-16.16, 2.206, 16.934], [-1.069, 8.768, 15.141], [0.067, 5.002, 15.101], [-4.096, 9.733, 15.106], [-3.351, 6.628, 15.136], [-2.455, 3.116, 15.074], [1.389, 10.742, 15.108], [-6.81, 7.465, 15.009], [-6.255, 3.786, 15.036], [-5.556, 0.543, 15.081], [-10.267, 8.75, 14.982], [-9.756, 5.069, 15.074], [-8.596, 1.598, 15.051], [-13.806, 9.905, 15.093], [-12.808, 6.03, 15.085], [-12.134, 2.978, 15.084], [-7.513, 11.058, 15.112], [2.457, 7.109, 15.084], [-15.675, 4.016, 15.11], [-14.847, 0.995, 15.131], [0.776, 1.988, 15.129], [0.46, 7.087, 13.57], [1.281, 3.695, 13.283], [-2.865, 8.275, 13.323], [-2.044, 4.956, 13.476], [-1.347, 1.436, 13.572], [3.048, 9.308, 13.56], [-5.468, 5.935, 13.552], [-4.683, 2.548, 13.543], [-0.344, 10.48, 13.336], [-8.918, 7.096, 13.521], [-8.188, 3.67, 13.441], [-7.381, 0.272, 13.284], [-12.301, 8.223, 13.566], [-11.527, 4.794, 13.28], [-10.694, 1.514, 13.417], [-6.243, 9.403, 13.506], [-14.862, 5.895, 13.446], [-14.144, 2.665, 13.421], [-9.617, 10.626, 13.511], [-16.753, 0.392, 13.456], [1.126, 9.012, 10.253], [1.877, 5.632, 10.253], [-2.253, 10.138, 10.253], [-1.502, 6.759, 10.253], [-0.751, 3.379, 10.253], [0.0, 0.0, 10.253], [-4.881, 7.885, 10.253], [-4.13, 4.506, 10.253], [-3.379, 1.126, 10.253], [-8.261, 9.012, 10.253], [-7.51, 5.632, 10.253], [-6.759, 2.253, 10.253], [-11.64, 10.138, 10.253], [-10.889, 6.759, 10.253], [-10.138, 3.379, 10.253], [-9.387, 0.0, 10.253], [-14.268, 7.885, 10.253], [-13.518, 4.506, 10.253], [-12.767, 1.126, 10.253], [-16.146, 2.253, 10.253], [-0.876, 8.636, 8.627], [-0.125, 5.257, 8.627], [-4.256, 9.763, 8.627], [-3.504, 6.383, 8.627], [-2.754, 3.004, 8.627], [1.752, 10.889, 8.627], [-6.884, 7.51, 8.627], [-6.133, 4.13, 8.627], [-5.382, 0.751, 8.627], [-10.263, 8.636, 8.627], [-9.512, 5.257, 8.627], [-8.761, 1.877, 8.627], [-13.643, 9.763, 8.627], [-12.892, 6.383, 8.627], [-12.141, 3.004, 8.627], [-7.635, 10.889, 8.627], [2.503, 7.51, 8.627], [-15.52, 4.13, 8.627], [-14.769, 0.751, 8.627], [0.626, 1.877, 8.627], [0.501, 7.134, 7.0], [1.252, 3.755, 7.0], [-2.879, 8.261, 7.0], [-2.128, 4.881, 7.0], [-1.377, 1.502, 7.0], [3.129, 9.387, 7.0], [-5.507, 6.008, 7.0], [-4.756, 2.628, 7.0], [-0.25, 10.514, 7.0], [-8.886, 7.134, 7.0], [-8.136, 3.755, 7.0], [-7.385, 0.376, 7.0], [-12.266, 8.261, 7.0], [-11.515, 4.881, 7.0], [-10.764, 1.502, 7.0], [-6.258, 9.387, 7.0], [-14.894, 6.008, 7.0], [-14.143, 2.628, 7.0], [-9.638, 10.514, 7.0], [-16.772, 0.376, 7.0]]}, "structure_after_dft": {"cell_A": [[3.755, 11.265, 0.0], [-18.774, 0.0, 0.0], [0.0, 0.0, 29.689]], "symbols": ["Sn", "Sn", "O", "O", "Sn", "Sn", "O", "O", "Sn", "Sn", "O", "O", "Sn", "Sn", "O", "O", "Sn", "Sn", "O", "O", "Sn", "Sn", "O", "O", "Sn", "Sn", "O", "O", "Sn", "Sn", "O", "O", "Sn", "Sn", "O", "O", "Sn", "Sn", "O", "O", "Sn", "Sn", "O", "O", "Sn", "Sn", "O", "O", "Sn", "Sn", "O", "O", "Sn", "Sn", "O", "O", "Sn", "Sn", "O", "O", "Se", "Se", "Se", "Se", "Se", "Se", "Se", "Se", "Se", "Se", "Se", "Se", "Se", "Se", "Se", "Se", "Se", "Se", "Se", "Se", "Ta", "Ta", "Ta", "Ta", "Ta", "Ta", "Ta", "Ta", "Ta", "Ta", "Ta", "Ta", "Ta", "Ta", "Ta", "Ta", "Ta", "Ta", "Ta", "Ta", "Se", "Se", "Se", "Se", "Se", "Se", "Se", "Se", "Se", "Se", "Se", "Se", "Se", "Se", "Se", "Se", "Se", "Se", "Se", "Se", "Se", "Se", "Se", "Se", "Se", "Se", "Se", "Se", "Se", "Se", "Se", "Se", "Se", "Se", "Se", "Se", "Se", "Se", "Se", "Se", "Ta", "Ta", "Ta", "Ta", "Ta", "Ta", "Ta", "Ta", "Ta", "Ta", "Ta", "Ta", "Ta", "Ta", "Ta", "Ta", "Ta", "Ta", "Ta", "Ta", "Se", "Se", "Se", "Se", "Se", "Se", "Se", "Se", "Se", "Se", "Se", "Se", "Se", "Se", "Se", "Se", "Se", "Se", "Se", "Se"], "positions_A": [[-12.804, 9.758, 22.583], [-10.967, 11.647, 20.191], [-12.781, 11.615, 21.429], [-10.917, 9.741, 21.376], [-12.789, 13.511, 22.609], [-11.088, 15.513, 20.232], [-12.866, 15.454, 21.538], [-10.981, 13.561, 21.311], [-12.902, 17.382, 22.644], [-11.089, 19.283, 20.258], [-12.956, 19.289, 21.489], [-11.082, 17.418, 21.416], [-9.018, 9.734, 22.453], [-7.262, 11.714, 20.1], [-9.071, 11.66, 21.358], [-7.181, 9.762, 21.19], [-9.111, 13.602, 22.47], [-7.342, 15.542, 20.08], [-9.198, 15.537, 21.337], [-7.323, 13.656, 21.206], [-9.138, 17.386, 22.514], [-7.245, 19.218, 20.126], [-9.14, 19.234, 21.294], [-7.277, 17.377, 21.322], [-5.384, 9.811, 22.444], [-3.535, 11.753, 20.15], [-5.438, 11.76, 21.329], [-3.534, 9.858, 21.273], [-5.45, 13.667, 22.428], [-3.464, 15.425, 20.077], [-5.424, 15.502, 21.158], [-3.548, 13.643, 21.346], [-5.344, 17.305, 22.415], [-3.4, 19.122, 20.078], [-5.284, 19.135, 21.212], [-3.422, 17.25, 21.287], [-1.711, 9.897, 22.567], [0.264, 11.692, 20.251], [-1.686, 11.763, 21.34], [0.193, 9.892, 21.486], [-1.648, 13.608, 22.521], [0.391, 15.351, 20.199], [-1.547, 15.391, 21.239], [0.307, 13.524, 21.468], [-1.563, 17.251, 22.46], [0.334, 19.172, 20.175], [-1.543, 19.133, 21.32], [0.354, 17.248, 21.318], [2.111, 9.871, 22.652], [4.077, 11.658, 20.283], [2.168, 11.676, 21.391], [4.025, 9.826, 21.526], [2.187, 13.508, 22.631], [4.073, 15.42, 20.312], [2.227, 15.37, 21.484], [4.112, 13.497, 21.472], [2.136, 17.304, 22.602], [3.978, 19.251, 20.296], [2.105, 19.238, 21.483], [4.009, 17.343, 21.438], [1.088, 8.85, 16.635], [1.93, 5.479, 16.829], [-2.264, 10.056, 16.964], [-1.442, 6.65, 16.651], [-0.711, 3.24, 16.75], [-0.117, -0.076, 16.591], [-4.896, 7.817, 16.7], [-4.14, 4.441, 16.485], [-3.428, 1.073, 16.58], [-8.282, 8.933, 16.666], [-7.518, 5.52, 16.512], [-6.744, 2.107, 16.764], [-11.665, 10.073, 16.686], [-10.895, 6.643, 16.57], [-10.153, 3.154, 16.602], [-9.326, -0.147, 16.79], [-14.212, 7.789, 16.54], [-13.549, 4.32, 16.763], [-12.829, 0.984, 16.708], [-16.162, 2.157, 16.976], [-1.126, 8.761, 15.101], [0.132, 5.013, 15.069], [-4.045, 9.737, 15.083], [-3.393, 6.568, 15.078], [-2.543, 3.028, 15.021], [1.436, 10.708, 15.031], [-6.84, 7.619, 15.013], [-6.247, 3.801, 14.98], [-5.52, 0.472, 15.072], [-10.256, 8.76, 14.99], [-9.63, 5.017, 15.077], [-8.599, 1.557, 15.028], [-13.661, 9.92, 15.053], [-12.929, 6.021, 15.061], [-12.334, 2.812, 15.04], [-7.468, 10.947, 15.111], [2.554, 7.194, 15.057], [-15.62, 3.894, 15.108], [-14.994, 0.88, 15.105], [0.875, 1.888, 15.09], [0.472, 7.079, 13.578], [1.293, 3.664, 13.287], [-2.888, 8.243, 13.276], [-2.041, 4.894, 13.461], [-1.322, 1.393, 13.529], [3.098, 9.282, 13.522], [-5.501, 5.934, 13.564], [-4.702, 2.498, 13.486], [-0.331, 10.44, 13.276], [-8.901, 7.083, 13.522], [-8.175, 3.624, 13.387], [-7.36, 0.266, 13.254], [-12.29, 8.167, 13.561], [-11.523, 4.743, 13.379], [-10.722, 1.47, 13.426], [-6.201, 9.4, 13.42], [-14.892, 5.833, 13.408], [-14.197, 2.55, 13.329], [-9.625, 10.577, 13.486], [-16.771, 0.342, 13.295], [1.126, 9.012, 10.354], [1.877, 5.632, 10.354], [-2.253, 10.138, 10.354], [-1.502, 6.759, 10.354], [-0.751, 3.379, 10.354], [0.0, 0.0, 10.354], [-4.881, 7.885, 10.354], [-4.13, 4.506, 10.354], [-3.379, 1.126, 10.354], [-8.261, 9.012, 10.354], [-7.51, 5.632, 10.354], [-6.759, 2.253, 10.354], [-11.64, 10.138, 10.354], [-10.889, 6.759, 10.354], [-10.138, 3.379, 10.354], [-9.387, 0.0, 10.354], [-14.268, 7.885, 10.354], [-13.518, 4.506, 10.354], [-12.767, 1.126, 10.354], [-16.146, 2.253, 10.354], [-0.876, 8.636, 8.728], [-0.125, 5.257, 8.728], [-4.256, 9.763, 8.728], [-3.504, 6.383, 8.728], [-2.754, 3.004, 8.728], [1.752, 10.889, 8.728], [-6.884, 7.51, 8.728], [-6.133, 4.13, 8.728], [-5.382, 0.751, 8.728], [-10.263, 8.636, 8.728], [-9.512, 5.257, 8.728], [-8.761, 1.877, 8.728], [-13.643, 9.763, 8.728], [-12.892, 6.383, 8.728], [-12.141, 3.004, 8.728], [-7.635, 10.889, 8.728], [2.503, 7.51, 8.728], [-15.52, 4.13, 8.728], [-14.769, 0.751, 8.728], [0.626, 1.877, 8.728], [0.501, 7.134, 7.094], [1.252, 3.755, 7.094], [-2.879, 8.261, 7.094], [-2.128, 4.881, 7.094], [-1.377, 1.502, 7.094], [3.129, 9.387, 7.094], [-5.507, 6.008, 7.094], [-4.756, 2.628, 7.094], [-0.25, 10.514, 7.094], [-8.886, 7.134, 7.094], [-8.136, 3.755, 7.094], [-7.385, 0.376, 7.094], [-12.266, 8.261, 7.094], [-11.515, 4.881, 7.094], [-10.764, 1.502, 7.094], [-6.258, 9.387, 7.094], [-14.894, 6.008, 7.094], [-14.143, 2.628, 7.094], [-9.638, 10.514, 7.094], [-16.772, 0.376, 7.094]]}}], "notes_on_the_results": {"notes": ["the contact's top layer has distorted, by up to 0.33 Å, as in a charge density wave that fits this cell or by the sheet's pull, while the slab's bottom was held flat, so the barriers include any change that this makes in the contact"]}, "run_times": ["starting structure from the learned potential PET-MAD (180 atoms): 189 s on 16 vCPUs (AMD EPYC).", "r²SCAN+rVV10 relaxation in our DFT code (180 atoms): 4,981 s on 60 vCPUs (AMD EPYC).", "r²SCAN+rVV10 single point in our DFT code (180 atoms): 355 s on 60 vCPUs (Intel Xeon).", "r²SCAN+rVV10 single points on the whole and its two parts in our DFT code (180 atoms): 475 s on 60 vCPUs (AMD EPYC).", "single point in r²SCAN+rVV10, in our DFT code (120 atoms): 444 s on 32 vCPUs (Intel Xeon)."]}